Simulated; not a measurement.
{"property": "formation energy and charge levels of a defect in a 2D semiconductor or insulator", "host": "monolayer WSe₂ (2H) under 2% biaxial tension", "formula": "WSe2", "defect": "an adatom of F", "symbol": "F_ad", "series": ["Adatoms on monolayer WSe₂ under 2% biaxial tension, with what is put in changing", "F_ad in monolayer WSe₂, with the biaxial strain changing"], "method": "Plane-wave PAW DFT in our DFT code, on a free-standing monolayer that repeats only in its plane, with no symmetry and no vibrations. r²SCAN+rVV10 made 83 rough relaxations in a cell of 48 sites at one k-point, from different sites, remade bonds, random moves and net spins, and from the lowest neutral shapes among 120 relaxations in the learned potential PET-MAD and in another. r²SCAN+rVV10 relaxed the lowest few at each charge in the main cell of 108 sites at Γ, and HSE06, which has no dispersion here, relaxed the lowest few of those, and each charge's shape at the next. r²SCAN+rVV10 also tried HSE06's lowest. rev-vdW-DF2 relaxed only r²SCAN+rVV10's lowest, or failing that HSE06's. Each of these three functionals has its own lattice, which is strained and held. Forces were brought under 0.025 eV/Å. The charges from −2 to +2 were tried. The screened hybrid is a single point on HSE06's structure. It is r²SCAN with a share of exact exchange that follows the sheet's calculated screening, from 6% at short range to 100% at long range. Spin–orbit coupling is only in the values that name it, which are single points with any moment along the normal. Each listed charge's lowest state in the main cell was tested by our DFT code's search for lower electronic states. A charged cell is corrected to a lone defect by our own form of the dielectric-slab correction (after Komsa and others, Phys. Rev. X 4, 031044), with r²SCAN+rVV10's static polarisabilities and the far atoms' potentials.", "lab_check_and_known_error": "This kind missed its lab check for levels, sites and ionisation energies, and passed it for the type of doping. The levels were measured by tunnelling in Mo and W dichalcogenides on substrates, while these sheets are free, and are themselves uncertain by 0.1 to 0.35 eV. With spin–orbit shifts added, HSE06's one-electron levels missed 21 measured depths by 0.30 eV on average (14% of the gap, against a mark of 10%), mostly by being shallower, and ordered 87% of clearly different pairs rightly. Its charge transition levels missed 12 by 0.29 eV (15%), the screened hybrid's by 0.27 (14%), and both ordered only 55% rightly. HSE06 had the measured type of doping in 24 of 26 cases, and the site, shape or spin in 10 of 14, some of them measured on thicker crystals, and two hosts' ionisation energies missed by 3% on average. Before doubtful measurements were set aside those were 25 of 29, 10 of 15 and, for three hosts, 6%. No formation energy was checked against a measurement. In r²SCAN+rVV10, and mostly in Mo and W dichalcogenides, a cell about twice as large moved formation energies and levels by 0.02 eV on average (under 1% of the mean energy or gap), though a shallow carrier's can move by 0.2. In that functional VASP repeated 49 formation energies to 0.02 eV on average (0.7% of their mean size), and 99 levels to under 0.01 eV (0.3% of the gap). In 59 cases from across this kind, a search with three times the starts found an HSE06 state that was over 0.1 eV lower (4% of a typical gap) at 10 of 195 charges, by up to 0.85 eV, though at none in a Mo or W dichalcogenide.", "definitions": "A defect counts as named while its guests stay near their sites and no other atom leaves its own by most of a bond. Other defects of the same atoms, such as swaps, weren't searched in full. Charge transition levels are thermodynamic, between the lowest shapes and spins found at each charge, and include the weakly screened energy of charging a sheet in vacuum. Of the band gaps, only the screened hybrid's and G₀W₀'s have that energy too, so a level just beyond another method's edge (a negative depth) can be inside a free sheet's gap. The screened hybrid's depths can be a few tenths of an eV too large, as its gap is mostly wider than G₀W₀'s and lacks spin–orbit coupling. A substrate or a dielectric would narrow the gap, and make donors and acceptors shallower. A carrier spreads over the cell if its mean weight on the outer half of the atoms is over 60% of that on all. A charge that is only such a carrier isn't counted, and a method that doesn't hold a charge has no value for its levels. A defect that is positive at mid-gap acts as a donor, and one that is negative as an acceptor, while a neutral one may still be a deep trap. There two charges are given where a level lies within 0.1 eV, and a neutral defect's spread carrier counts as given up. The screening length is 2π times the in-plane polarisability. One-electron levels are Kohn–Sham eigenvalues above that method's valence band, aligned by the far atoms with no charge correction. They're among the ten bands on either side of the last filled one, less those that spread over the cell. Without spin or spin–orbit coupling each holds two electrons. HSE06's solid reservoirs have r²SCAN+rVV10's cells, which are scaled to its own minimum unless they hold layers, chains or molecules. In a limit that is rich in one of the host's elements, the monolayer sets the other's, and no further compound is considered. A method in which the monolayer is unstable against its elements has no such limits. Heights count from the bent sheet, and nearest atoms are in Å from the defect's middle, with z along the normal. Moments are Hirshfeld's. A small v is a vacancy.", "notes": ["At the charge +2, r²SCAN+rVV10 didn't hold a further hole at the defect.", "At the charge -2, r²SCAN+rVV10 didn't hold a further electron at the defect."], "host_values": {"lattice_constants_Å": {"HSE06": [3.353], "r²SCAN+rVV10": [3.365], "rev-vdW-DF2": [3.37]}, "bonds_in_HSE06_Å": {"W–Se": [2.54]}, "band_gap_eV": {"HSE06": 1.79, "screened hybrid": 2.29, "r²SCAN+rVV10": 1.46, "rev-vdW-DF2": 1.37, "r²SCAN+rVV10 with spin–orbit coupling": 1.17}, "valence_band_from_the_vacuum_eV": {"HSE06": -5.56, "screened hybrid": -5.84, "r²SCAN+rVV10": -5.44, "rev-vdW-DF2": -5.41, "r²SCAN+rVV10 with spin–orbit coupling": -5.17}, "static_screening_length_in_r²SCAN+rVV10_Å": 45.5, "formation_energy_eV_per_formula_unit": {"HSE06": -1.91, "r²SCAN+rVV10": -1.59, "rev-vdW-DF2": -1.45}}, "formation_energy_when_neutral_eV": {"from F₂ gas": {"HSE06": -0.43, "r²SCAN+rVV10": -0.69, "rev-vdW-DF2": -0.74}}, "energy_released_as_the_free_neutral_atom_joins_the_sheet_eV": {"HSE06": 1.21, "r²SCAN+rVV10": 1.55, "rev-vdW-DF2": 1.92}, "charge_with_the_Fermi_level_at_mid_gap": {"HSE06": "0 or -1", "screened hybrid": "0 or -1", "r²SCAN+rVV10": "0 or -1", "rev-vdW-DF2": "-1"}, "charges_stable_within_the_gap": {"HSE06": [1, 0, -1], "screened hybrid": [1, 0, -1]}, "charge_transition_levels": [{"transition": "(+1/0)", "from_the_vacuum_eV": {"HSE06": -5.21, "screened hybrid": -5.32, "r²SCAN+rVV10": -5.31, "rev-vdW-DF2": -5.4, "r²SCAN+rVV10 with spin–orbit coupling": -5.31}, "above_the_valence_band_eV": {"HSE06": 0.35, "screened hybrid": 0.53, "r²SCAN+rVV10": 0.12, "rev-vdW-DF2": 0.01, "r²SCAN+rVV10 with spin–orbit coupling": -0.14}, "below_the_conduction_band_eV": {"HSE06": 1.44, "screened hybrid": 1.76, "r²SCAN+rVV10": 1.33, "rev-vdW-DF2": 1.36, "r²SCAN+rVV10 with spin–orbit coupling": 1.31}}, {"transition": "(0/-1)", "from_the_vacuum_eV": {"HSE06": -4.75, "screened hybrid": -4.79, "r²SCAN+rVV10": -4.8, "rev-vdW-DF2": -4.91, "r²SCAN+rVV10 with spin–orbit coupling": -4.79}, "above_the_valence_band_eV": {"HSE06": 0.81, "screened hybrid": 1.05, "r²SCAN+rVV10": 0.64, "rev-vdW-DF2": 0.49, "r²SCAN+rVV10 with spin–orbit coupling": 0.38}, "below_the_conduction_band_eV": {"HSE06": 0.98, "screened hybrid": 1.23, "r²SCAN+rVV10": 0.82, "rev-vdW-DF2": 0.88, "r²SCAN+rVV10 with spin–orbit coupling": 0.79}}], "agreement_of_the_methods": "HSE06, r²SCAN+rVV10 and rev-vdW-DF2 agree on the sign of the formation energy from the elements, and span 0.31 eV, or 42% of the largest. HSE06, screened hybrid, r²SCAN+rVV10 and rev-vdW-DF2 agree on its charge at mid-gap, though a level lies close to there. From the vacuum, the 4 functionals' (+1/0) levels span 0.19 eV, or 11% of HSE06's gap. From the vacuum, the 4 functionals' (0/-1) levels span 0.16 eV, or 9% of HSE06's gap.", "states": [{"charge": 1, "method": "HSE06", "net_spin_μB": 0, "structure": "One F lies 1.47 Å beyond the sheet's outer plane of atoms, in line with a site of Se along the normal, with 1 Se at 1.75 Å.", "Bader_charges_e": ["F -0.61"], "one_electron_levels_in_the_gap_eV": {"HSE06": ["1.61: empty, 48% on Se, 37% on W, 15% on F"], "r²SCAN+rVV10 with spin–orbit coupling": ["0.82 (×2): empty"]}, "charge_correction_eV": 0.7, "nearest_atoms": ["F 0.00 0.00 3.11", "Se 0.00 0.00 1.35", "Se -1.70 -2.94 1.66", "Se -3.40 0.00 1.66", "Se 1.70 -2.94 1.66", "Se 3.40 0.00 1.66", "Se -1.70 2.95 1.66", "Se 1.70 2.95 1.66", "W 0.00 -2.07 0.01", "W 1.79 1.04 0.01", "W -1.79 1.04 0.01"]}, {"charge": 0, "method": "HSE06", "net_spin_μB": 1, "structure": "One F lies 1.75 Å beyond the sheet's outer plane of atoms, leaning from its nearest atom, with 1 Se at 1.99 Å.", "largest_moments_μB": ["F 0.30", "W 0.27", "Se 0.26"], "Bader_charges_e": ["F -0.60"], "one_electron_levels_in_the_gap_eV": {"HSE06": ["1.13: down, empty, 41% on Se, 36% on W, 23% on F"], "r²SCAN+rVV10 with spin–orbit coupling": ["0.37: empty"]}, "nearest_atoms": ["F 0.00 0.00 3.40", "Se -0.77 0.43 1.62", "Se 2.57 0.45 1.65", "Se 0.89 -2.47 1.65", "W 0.90 1.42 0.02", "W -0.79 -1.51 0.02", "Se 0.88 3.36 1.65", "Se -2.48 -2.46 1.65"], "next_states_found": [{"higher_by_eV": {"HSE06": 0.35}, "net_spin_μB": 1, "structure": "One F lies 1.62 Å beyond the sheet's outer plane of atoms, in a hollow, with 3 Se at 2.49 and 2.51 (×2) Å. No covalent bond's length joins the F to the sheet."}]}, {"charge": -1, "method": "HSE06", "net_spin_μB": 0, "structure": "One F lies 1.67 Å beyond the sheet's outer plane of atoms, in a hollow, with 3 Se at 2.52 and 2.54 (×2) Å. No covalent bond's length joins the F to the sheet.", "Bader_charges_e": ["F -0.80"], "one_electron_levels_in_the_gap_eV": {"HSE06": [], "r²SCAN+rVV10 with spin–orbit coupling": []}, "charge_correction_eV": 0.84, "nearest_atoms": ["F 0.00 0.00 3.31", "Se -1.65 0.95 1.66", "Se 1.67 0.95 1.66", "Se 0.01 -1.93 1.66", "W 0.01 1.91 0.01", "W -1.65 -0.97 0.01", "W 1.68 -0.97 0.01"]}], "lowest_neutral_shapes_of_the_search": [{"method": "r²SCAN+rVV10, roughly, in the small cell", "above_the_lowest_eV": 0.0, "net_spin_μB": 1, "structure": "One F lies 1.73 Å beyond the sheet's outer plane of atoms, leaning from its nearest atom, with 1 Se at 2.01 Å."}, {"method": "r²SCAN+rVV10, roughly, in the small cell", "above_the_lowest_eV": 1.04, "net_spin_μB": 1, "structure": "One F lies 0.97 Å beyond the sheet's outer plane of atoms, in line with a site of W along the normal, with 1 W at 2.27 Å."}], "run_times": ["r²SCAN+rVV10 single point in our DFT code (48 atoms): 22 s on 4 vCPUs (AMD EPYC).", "r²SCAN+rVV10 rough relaxations of the search, up to eight in turn, in our DFT code, 16 runs (49 atoms): 137 to 3,068 s each on 4 vCPUs (AMD EPYC 9755).", "relaxations with a learned potential, and not DFT (49 atoms): 11 s on one shared H100.", "relaxations with the learned potential PET-MAD, and not DFT (49 atoms): 77 s on 16 vCPUs (Intel Xeon).", "r²SCAN+rVV10 single point in our DFT code, 5 runs (108 to 109 atoms): 76 to 177 s each on 16 vCPUs (AMD EPYC, AMD EPYC 9755, Intel Xeon, Intel Xeon 6975P-C).", "r²SCAN+rVV10 relaxation in our DFT code, 7 runs (109 atoms): 123 to 610 s each on 16 vCPUs (AMD EPYC 9755, Intel Xeon 6975P-C).", "HSE06 single point in our DFT code (108 atoms): 506 s on 16 vCPUs (AMD EPYC 9755).", "HSE06 relaxation in our DFT code, 7 runs (109 atoms): 16 to 57 s each on one H100.", "HSE06 search for a lower electronic state in our DFT code, 3 runs (109 atoms): 58 to 118 s each on one H100.", "r²SCAN+rVV10 search for a lower electronic state in our DFT code, 3 runs (109 atoms): 536 to 845 s each on 16 vCPUs (AMD EPYC 9755, Intel Xeon 6975P-C).", "screened hybrid single point in our DFT code (108 atoms): 36 s on one H100.", "screened hybrid single point with a search for a lower electronic state in our DFT code, 3 runs (109 atoms): 61 to 139 s each on one H100.", "rev-vdW-DF2 single point in our DFT code (108 atoms): 247 s on 16 vCPUs (Intel Xeon).", "rev-vdW-DF2 relaxation with a search for a lower electronic state in our DFT code, 3 runs (109 atoms): 136 to 487 s each on 16 vCPUs (AMD EPYC 9755, Intel Xeon 6975P-C).", "r²SCAN+rVV10 spin–orbit single point in our DFT code (108 atoms): 15 s on one H100.", "r²SCAN+rVV10 spin–orbit single point with a search for a lower electronic state in our DFT code, 3 runs (109 atoms): 26 to 51 s each on one H100."]}